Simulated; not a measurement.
{"formula": "Ba3CaIrO6", "space_group": "R-3c", "property": "electronic permittivity and Born charges", "method": {"name": "HSE06 perturbation theory, with the ions held, on the structure from r²SCAN, in its magnetic order and averaged over that order's domains", "program": "dft", "known_error": "In our tests of HSE06 on 15 magnetic insulators, beside four in which it gave no value or didn't finish, the electronic permittivity was typically 6% from the measured one, and no crystal's mean error was much over 10%, except in two compounds of Eu, whose values were 20 and 51% too high, but no tested crystal had a moment on a 4d or 5d metal."}, "notes": ["The indices and the reflectance, at normal incidence, hold well below the gap and above the vibrations, and the polarisability is by Clausius and Mossotti's relation. A single permittivity is a mean over directions, and the single index and the reflectance follow from the mean electronic permittivity. The principal indices are listed lowest first, and the birefringence is their spread.", "Tensors have x along a and y in the plane of a and b, and a Born tensor is that of the atom at its site's listed position, with a row for each direction of the field.", "The structure's stability wasn't tested in HSE06.", "The values leave out spin–orbit coupling.", "The remaining notes are on the crystal's structure and ground state.", "The magnetic orders were compared without spin–orbit coupling, which is strong on Ir, and can change which is lowest.", "r²SCAN can choose the wrong magnetic order, or give one to a crystal that really has none."], "caution": "Some of these results are doubtful; see the notes after them.", "values": {"electronic_permittivity": 4.36, "refractive_index": 2.09, "principal_refractive_indices": [2.074, 2.074, 2.119], "birefringence": 0.045, "reflectance_below_the_gap": 0.124, "electronic_polarisability_Å3_per_formula_unit": 22.5, "electronic_permittivity_tensor": [[4.3, 0, 0], [0, 4.3, 0], [0, 0, 4.49]], "born_charges_e": [{"site": "Ba", "mean": 2.86, "tensor": [[2.89, 0, 0], [0, 3.17, 0.53], [0, 0.48, 2.52]]}, {"site": "Ca", "mean": 2.28, "tensor": [[1.54, 0, 0], [0, 1.54, 0], [0, 0, 3.76]]}, {"site": "Ir", "mean": 3.01, "tensor": [[2.97, 0.01, 0], [-0.01, 2.97, 0], [0, 0, 3.08]]}, {"site": "O", "mean": -2.31, "tensor": [[-1.95, 0.46, -0.36], [0.39, -2.58, 0.73], [-0.35, 0.69, -2.4]]}]}, "structure": {"cell": {"a": 10.253, "c": 11.741}, "sites": [["Ba", "18e", 0.3623, 0, 0.25], ["Ca", "6a", 0, 0, 0.25], ["Ir", "6b", 0, 0, 0], ["O", "36f", 0.0183, 0.168, 0.3939]], "relaxed_in": "r²SCAN", "starting_structure": "a guess, made by putting other elements into another crystal's structure, and relaxing or resizing it with learned potentials"}, "ground_state": {"method": "r²SCAN", "program": "dft", "energy_above_hull_meV_per_atom": 0, "magnetic_order": "ferromagnetic", "kind_of_order_is_decided_in_this_method": false}, "notes_on_the_results": {"notes": ["Where the gap without exact exchange is narrow or closed, as it is here, HSE06's electronic permittivity can be far off.", "The remaining notes are on the crystal's structure and ground state.", "The magnetic order is undecided, since the lowest states are too close to rank with confidence.", "A distortion to a lower symmetry strains the crystal by up to 0.7% and shifts atoms by up to 0.04 Å, which is averaged out in the structure that is given.", "Without a U, the gap in r²SCAN of a compound with moments on an open d shell can be several times too narrow."]}, "run_times": {"this_property": ["HSE06 single point (22 atoms, 24 k-points, spin-polarised): 83 s on 16 vCPUs (AMD EPYC).", "HSE06 DFPT permittivity and Born charges with their ground state (22 atoms, 24 k-points, further k-points of its own for the field's response, spin-polarised): 8.5 min on 32 vCPUs (AMD EPYC).", "Together these used 4.9 vCPU-hours."]}}